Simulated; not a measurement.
{"formula": "C10H8O6Pb", "space_group": "C2/c", "property": "Bader charges", "method": {"name": "r²SCAN+rVV10, with Bader's analysis of the density", "program": "our DFT code", "known_error": "In our tests on over 100 crystals, our DFT code's and VASP's mean charges of an element differed by 0.01 e in the median, and by about 0.3 e at most, in perchlorates, where our DFT code's match a calculation with all the electrons."}, "notes": ["Sites are numbered by element in the order of the structure's list, and are given only where an element's atoms differ by 0.05 e or more.", "A Bader charge is not an oxidation state: in a salt it's usually smaller, and in an alloy it also counts how the atoms share the space.", "Our own script averages the atoms' charges, and gives any maximum of the density on a bond between two like atoms of a non-metal or metalloid to those atoms.", "The values leave out spin–orbit coupling.", "The remaining notes are on the crystal's structure and ground state.", "The gap in r²SCAN+rVV10 is typically 20 to 30% too narrow, by our tests."], "values": {"mean_charges_e": {"Pb": 1.49, "H": 0.22, "C": 0.42, "O": -1.24}, "charges_of_unlike_sites_e": {"H1": 0.1, "H2": 0.07, "H3": 0.08, "H4": 0.65, "C1": -0.07, "C2": -0.06, "C3": -0.03, "C4": 1.73, "C5": 0.52, "O1": -1.25, "O2": -1.2, "O3": -1.28}, "mean_basin_volumes_Å3": {"Pb": 23.3, "H": 4.9, "C": 8.3, "O": 15.2}}, "structure": {"cell": {"a": 10.048, "b": 9.712, "c": 9.966, "beta": 100.13}, "sites": [["Pb", "4e", 0, 0.2398, 0.25], ["H", "8f", 0.0995, 0.183, 0.6593], ["H", "8f", 0.1489, 0.1757, 0.923], ["H", "8f", 0.1598, 0.4271, 0.9469], ["H", "8f", 0.1746, 0.3554, 0.5346], ["C", "8f", 0.0554, 0.1028, 0.5896], ["C", "8f", 0.0832, 0.0997, 0.9578], ["C", "8f", 0.1394, 0.0032, 0.5476], ["C", "8f", 0.1816, 0.4879, 0.7467], ["C", "8f", 0.2103, 0.4901, 0.4006], ["O", "8f", 0.1198, 0.4199, 0.1707], ["O", "8f", 0.1588, 0.3608, 0.4331], ["O", "8f", 0.2224, 0.3768, 0.7042]], "relaxed_in": "r²SCAN+rVV10", "starting_structure": "a measured one from the Crystallography Open Database"}, "ground_state": {"method": "r²SCAN+rVV10", "program": "our DFT code", "energy_above_hull_meV_per_atom": 173, "magnetic_order": "none"}, "run_times": {"this_property": ["Our DFT code, r²SCAN+rVV10 single point with Bader charges (50 atoms, 96 k-points): 25 s on 16 vCPUs (AMD EPYC)."]}}